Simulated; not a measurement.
{"fragment": "CH3C(C)CH3", "formula": "C4H6", "face": "Ru(10-15)", "about": "Part of a network of reactions for the thermal atomic layer deposition of Ru on itself. The slab was cut from the crystal at rev-vdW-DF2's lattice (a = 2.711, c = 4.276 Å), and is 7.2 Å thick, with its lowest 50% of atoms held. It has narrow (0001) terraces, between steps of both close-packed sorts. In rev-vdW-DF2's tests of this slab with Cl, CO and an adatom, a finer k-mesh than the energies' moved an energy of adsorption by up to 0.01 eV (0.6%), a wider cell (where the site was the same) by 0.01 eV (0.6%), and more held layers by 0.13 eV (7.0%), where the percentages are of those energies' mean size.", "method": "Plane-wave PAW DFT. rev-vdW-DF2 made the structures and vibrations, from starts that learned potentials proposed, and r²SCAN+rVV10, optB88-vdW and RPBE are single points on those structures. optB88-vdW is close kin to rev-vdW-DF2, so their agreement shows little, and RPBE has no dispersion, so it binds large fragments too weakly. A star marks what is adsorbed. Each fragment is alone in its cell on a clean face, where a film that grows is crowded and rough. Energies are electronic, with no zero-point energy unless they say so. The slab is Ru80, with its lowest 40 atoms held, in a cell of 1.35 nm² by 25 Å, with a dipole correction. Its k-mesh is 2×2 shifted for structures and 3×3 for energies, which are extrapolated from a Gaussian smearing of 0.2 eV. Each energy had a search for lower electronic states. rev-vdW-DF2's also tested for a magnet, and the other methods have spin only where it found one. Free molecules and solids were relaxed in rev-vdW-DF2 too, in cells and meshes of their own, and each method has one cutoff for them and the slab. Atoms count as bonded within 1.22 times the sum of their covalent radii plus 0.1 Å, and hollows of different stacking aren't told apart. Wavenumbers are with the slab held still, so by the reduced mass the stretch of a bond to one of its atoms is too low, by up to about half where that atom is much the lighter.", "search": "The learned potential PET-MAD relaxed 112 starts, which were made by docking it at random sites. It then tried 64 changes to the lowest. Another learned potential relaxed 144 more starts. DFT relaxed 5 of the proposed structures.", "known_errors": ["Against 9 binding energies of H, O and small molecules on Ru, Rh and Ir, derived from measurements, the mean absolute error was 0.33 eV (29% of the mean size) in rev-vdW-DF2, 0.49 (43%) in r²SCAN+rVV10, 0.33 (29%) in optB88-vdW and 0.29 (25%) in RPBE. In rev-vdW-DF2, all of them were too strong. RPBE's error is mostly that of NH₃ and two alkanes, which it binds too weakly or not at all. In rev-vdW-DF2, 7 differences between them of over 0.2 eV (0.61 on average) were 25% off, and 100% had the right sign. So rev-vdW-DF2 missed our pass mark (0.2 eV and 25%, with differences under 50% off and 85% right in sign). Trends between faces are barely tested. No measured case had a halogen, a precursor or a large ligand, or was on Mo or a compound.", "A random 75 early fragments were searched again, about three times as hard and from another seed. In rev-vdW-DF2 that found a state over 0.1 eV lower (3% of a mean formation energy) in 6 of them, by at most 0.8 eV. The larger ones among them had had about 50 to 65 starts on PET-MAD, where later ones have 112."], "formation_energy_eV": {"reaction": "4 CH4(g) → CH3C(C)CH3* + 5 H2(g)", "rev-vdW-DF2": 2.15, "r²SCAN+rVV10": 2.32, "optB88-vdW": 2.34, "RPBE": 3.88, "range": "1.73 eV, 65% of their mean size (0.19 eV without RPBE)", "signs": "agree"}, "in_rev-vdW-DF2": {"bonded": "C to 3 Ru; C to 2 Ru; C to 1 Ru (×2); H to 1 Ru (×2)", "bonds_to_the_slab_Å": {"C1–Ru(s)": [2.04, 2.04, 2.06], "C2–Ru(s)": [2.39, 2.39], "C3–Ru(s)": [2.42], "H5–Ru(s)": [1.89], "C7–Ru(s)": [2.42], "H8–Ru(s)": [1.89]}, "own_bonds_Å": {"C1–C2": 1.47, "C2–C3": 1.52, "C3–H5": 1.19, "C2–C7": 1.52, "C7–H8": 1.19}, "bader_charge_e": -0.59, "bader_charges_e": {"C1": -0.5, "C2": -0.13, "C3": -0.06, "C7": -0.06}, "work_function_eV": {"clean": 4.87, "with_it": 4.33}, "d_band_centre_of_the_bonded_atoms_when_clean_eV": -1.45, "largest_move_of_a_slab_atom_Å": 0.13, "wavenumbers_cm-1": "85 175 195 207 215 256 299 380 447 526 544 790 911 948 995 1051 1082 1179 1266 1291 1369 1390 1540 1551 2005 2026 2938 2940 3027 3034", "poses_and_their_eV_above_it_on_the_structures_mesh": [["C to 3 Ru; C to 2 Ru; C to 1 Ru (×2); H to 1 Ru (×2)", 0.0], ["C to 3 Ru; C to 1 Ru; H to 1 Ru", 0.03], ["C to 3 Ru; C to 1 Ru", 0.09], ["C to 3 Ru; C to 1 Ru", 0.16], ["C to 4 Ru; C to 1 Ru", 0.16]], "structure_Å": "C1 0.00 0.00 -0.05; C2 0.94 0.10 1.07; C3 1.24 -1.15 1.87; H4 1.64 -0.93 2.86; H5 2.01 -1.96 1.45; H6 0.35 -1.80 1.93; C7 0.97 1.39 1.87; H8 1.53 2.35 1.44; H9 -0.04 1.82 1.94; H10 1.42 1.25 2.86; Ru(s) 0.43 -1.37 -1.50; Ru(s) 0.12 1.43 -1.50; Ru(s) -1.96 -0.21 -0.63; Ru(s) 2.67 -1.08 -0.08; Ru(s) 2.38 1.63 -0.08"}, "run_times": ["a search for a fragment's poses with the learned potential PET-MAD (90 atoms): 440 s on 16 vCPUs (AMD EPYC).", "relaxations with a learned potential, and not DFT (90 atoms): 21 s on one shared H100.", "rev-vdW-DF2 relaxation of a slab, 6 runs (80 to 90 atoms): 45 to 529 s each on 16 vCPUs (AMD EPYC, Intel Xeon).", "rev-vdW-DF2 single point on a slab, with a search for lower electronic states, 4 runs (80 to 90 atoms): 31 to 954 s each on 16 vCPUs (AMD EPYC, Intel Xeon).", "r²SCAN+rVV10 single point on a slab, with a search for lower electronic states, 2 runs (80 to 90 atoms): 170 to 760 s each on 16 vCPUs (AMD EPYC, Intel Xeon).", "optB88-vdW single point on a slab, with a search for lower electronic states, 2 runs (80 to 90 atoms): 45 to 125 s each on 16 vCPUs (AMD EPYC, Intel Xeon).", "RPBE single point on a slab, with a search for lower electronic states, 2 runs (80 to 90 atoms): 39 to 49 s each on 16 vCPUs (AMD EPYC).", "rev-vdW-DF2 force constants of an adsorbate by finite differences in the DFT code, 2 runs (90 atoms): 756 to 1,152 s each on 16 vCPUs (AMD EPYC)."]}